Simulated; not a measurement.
{"series": "MoH2*, on the clean faces of conductors", "what_changes": "the face", "about": "These values are gathered from the members' own records, and the series may have further members that aren't given here. A pair of members is compared in the methods that have both. The methods disagree on it if two put it in opposite orders, each by more than any stated margin, and it's otherwise too close to tell if one is within that margin. Signs are counted likewise. A percentage is null where the mean size is within the margin. Agreement between methods doesn't show that they're right.", "quantities": [{"quantity": "the energy of Mo(solid) + H2(g) → MoH2*, in eV", "methods_and_checks": ["Plane-wave PAW DFT. rev-vdW-DF2 made the structures and vibrations, from starts that learned potentials proposed, and r²SCAN+rVV10, optB88-vdW and RPBE are single points on those structures. optB88-vdW is close kin to rev-vdW-DF2, so their agreement shows little, and RPBE has no dispersion, so it binds large fragments too weakly. A star marks what is adsorbed. Each fragment is alone in its cell on a clean face, where a film that grows is crowded and rough. Energies are electronic, with no zero-point energy unless they say so. Against 9 binding energies of H, O and small molecules on Ru, Rh and Ir, derived from measurements, the mean absolute error was 0.33 eV (29% of the mean size) in rev-vdW-DF2, 0.49 (43%) in r²SCAN+rVV10, 0.33 (29%) in optB88-vdW and 0.29 (25%) in RPBE. In rev-vdW-DF2, all of them were too strong. RPBE's error is mostly that of NH₃ and two alkanes, which it binds too weakly or not at all. In rev-vdW-DF2, 7 differences between them of over 0.2 eV (0.61 on average) were 25% off, and 100% had the right sign. So rev-vdW-DF2 missed our pass mark (0.2 eV and 25%, with differences under 50% off and 85% right in sign). Trends between faces are barely tested. No measured case had a halogen, a precursor or a large ligand, or was on Mo or a compound. In all 26 whole reactions that were checked against tabulated enthalpies (of metal halides, carbonyls and RuO₄), all four methods put the way from the gaseous precursor to the film too far uphill, by a mean 1.6 to 1.9 eV a molecule (47% to 57% of the mean size). Their spread doesn't show this error, and how it's shared among the steps is unknown."], "members": [{"member": "Mo(110)", "rev-vdW-DF2": -0.13, "r²SCAN+rVV10": -0.21, "optB88-vdW": -0.19, "RPBE": -0.02}, {"member": "Mo(111)", "rev-vdW-DF2": -1.12, "r²SCAN+rVV10": -1.34, "optB88-vdW": -1.08, "RPBE": -0.96}, {"member": "Mo(321)", "rev-vdW-DF2": -0.81, "r²SCAN+rVV10": -0.99, "optB88-vdW": -0.77, "RPBE": -0.6}, {"member": "Mo₃Si(110)", "rev-vdW-DF2": 0.55, "r²SCAN+rVV10": 0.49, "optB88-vdW": 0.56, "RPBE": 0.63}, {"member": "Mo₅Si₃(110)", "rev-vdW-DF2": 0.53, "r²SCAN+rVV10": 0.41, "optB88-vdW": 0.56, "RPBE": 0.61}, {"member": "hexagonal MoSi₂(10-11)", "note": "It moves an atom of the slab by 1.46 Å, so it doesn't simply lie on the face as that was cut. It has an atom of Mo sunk below the slab's outer ones, and lies 0.26 eV in rev-vdW-DF2 under its lowest pose without that. Sites under a face weren't sought, so another face's or fragment's may have been missed.", "rev-vdW-DF2": 0.42, "r²SCAN+rVV10": 0.15, "optB88-vdW": 0.43, "RPBE": 0.58}, {"member": "tetragonal MoSi₂(110)", "rev-vdW-DF2": 0.35, "r²SCAN+rVV10": 0.26, "optB88-vdW": 0.31, "RPBE": 0.5}, {"member": "tetragonal MoSi₂(112)", "rev-vdW-DF2": -0.17, "r²SCAN+rVV10": -0.46, "optB88-vdW": -0.11, "RPBE": -0.17}, {"member": "β-Mo₂N(001)", "rev-vdW-DF2": 0.44, "r²SCAN+rVV10": 0.35, "optB88-vdW": 0.34, "RPBE": 0.7}], "agreement": {"margin": 0.05, "all methods but RPBE": {"on_each_member's_sign": {"agree": 9, "disagree": 0}, "on_each_pair's_order": {"agree": 31, "disagree": 3, "too_close_to_tell": 2}}, "all methods": {"on_each_member's_sign": {"agree": 8, "disagree": 0, "too_close_to_tell": 1}, "on_each_pair's_order": {"agree": 27, "disagree": 5, "too_close_to_tell": 4}}, "r²SCAN+rVV10 against rev-vdW-DF2": {"on_each_member's_sign": {"agree": 9, "disagree": 0}, "on_each_pair's_order": {"agree": 32, "disagree": 1, "too_close_to_tell": 3}, "mean_difference": -0.156, "mean_absolute_difference_as_percent_of_the_mean_size": 31.0, "mean_absolute_difference_in_changes_between_members_as_percent_of_their_mean_size": 14.8}, "optB88-vdW against rev-vdW-DF2": {"on_each_member's_sign": {"agree": 9, "disagree": 0}, "on_each_pair's_order": {"agree": 32, "disagree": 0, "too_close_to_tell": 4}, "mean_difference": -0.00111, "mean_absolute_difference_as_percent_of_the_mean_size": 8.6, "mean_absolute_difference_in_changes_between_members_as_percent_of_their_mean_size": 9.0}, "RPBE against rev-vdW-DF2": {"on_each_member's_sign": {"agree": 8, "disagree": 0, "too_close_to_tell": 1}, "on_each_pair's_order": {"agree": 29, "disagree": 2, "too_close_to_tell": 5}, "mean_difference": 0.134, "mean_absolute_difference_as_percent_of_the_mean_size": 26.8, "mean_absolute_difference_in_changes_between_members_as_percent_of_their_mean_size": 13.2}}}]}